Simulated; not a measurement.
{"formula": "Ag2MgP2S6", "space_group": "C2/c", "property": "Seebeck coefficient against doping and temperature", "of": {"carriers": "electrons"}, "method": {"name": "Boltzmann equation at a constant relaxation time, on r²SCAN's bands with spin–orbit coupling and without rVV10", "program": "The DFT code and BoltzTraP2 26.3.1", "known_error": "In our only tests with gaps over 1 eV in r²SCAN, on three oxides and TiCoSb, whose gaps reach 2.2 eV, it fell short of all 14 measured coefficients, typically by a third. Our checks add no k-points between the lines that a note describes, so a value can occasionally be off by several times what they show, above all where many bands cross near an edge, as in a supercell."}, "notes": ["Each mass is that of one parabolic band with as many electrons and the same conductivity or Seebeck coefficient.", "While one sign of carrier conducts, the coefficient depends on how the relaxation time changes with energy, and not on its length. The second set of values has scattering in proportion to the density of states, which in doped crystals missed measurements by more, nearly always falling short, and sometimes had the wrong sign.", "The highest power factor is sought among the dopings of 10¹⁷ to 10²¹ per cm³ that give the coefficient the carriers' own sign, and leave the Fermi level within 0.5 eV of the gap.", "Doping only moves the Fermi level in the static crystal's bands, which is crude at 10²¹ per cm³. Phonon drag and polarons are left out, and whether the crystal can be so doped or so heated isn't calculated.", "The remaining notes are on the crystal's structure and ground state.", "r²SCAN+rVV10 puts Cu's and Ag's filled d levels too high, so such a compound's gap is typically 0.6 to 1.1 eV too narrow, and can close."], "caution": "Some of these results are doubtful; see the notes after them.", "structure": {"cell": {"a": 6.327, "b": 10.947, "c": 13.342, "beta": 98.81}, "sites": [["Ag", "8f", 0.0412, 0.0821, 0.3651], ["Mg", "4e", 0, 0.4176, 0.25], ["P", "8f", 0.0302, 0.2507, 0.835], ["S", "8f", 0.0648, 0.4168, 0.6198], ["S", "8f", 0.1483, 0.1125, 0.618], ["S", "8f", 0.1508, 0.2768, 0.1226]], "relaxed_in": "r²SCAN+rVV10", "starting_structure": "a calculated one from the Alexandria database"}, "values": {"net_doping_per_cm3": [1e+18, 1e+19, 1e+20, 1e+21], "seebeck_coefficient_microvolt_per_K": {"300 K": [-481, -285, -108, -33], "600 K": [-565, -367, -179, -61], "900 K": [-625, -427, -236, -90]}, "seebeck_coefficient_with_scattering_by_density_of_states_microvolt_per_K": {"300 K": [-446, -252, -84, 36], "600 K": [-522, -324, -133, 34], "900 K": [-566, -368, -173, 6]}, "seebeck_coefficient_by_axis_microvolt_per_K": {"best conducting": {"300 K": [-484, -288, -109, -28], "600 K": [-565, -367, -178, -54], "900 K": [-622, -424, -232, -81]}, "second": {"300 K": [-478, -282, -105, -28], "600 K": [-560, -362, -174, -58], "900 K": [-619, -422, -230, -89]}, "third": {"300 K": [-480, -294, -213, -80], "600 K": [-711, -515, -326, -119], "900 K": [-758, -560, -359, -148]}}, "conductivity_over_relaxation_time_1e18_per_ohm_m_s": {"300 K": [0.073, 0.73, 6.7, 40], "600 K": [0.064, 0.64, 6.0, 35], "900 K": [0.051, 0.51, 4.8, 29]}, "conductivity_over_relaxation_time_by_axis_1e18_per_ohm_m_s": {"best conducting": {"300 K": [0.11, 1.1, 11, 60], "600 K": [0.1, 0.99, 9.4, 52], "900 K": [0.079, 0.78, 7.3, 43]}, "second": {"300 K": [0.11, 1.0, 9.4, 49], "600 K": [0.09, 0.89, 8.3, 44], "900 K": [0.07, 0.69, 6.4, 37]}, "third": {"300 K": [0.0019, 0.018, 0.18, 11], "600 K": [0.0032, 0.033, 0.4, 9.0], "900 K": [0.005, 0.051, 0.56, 7.2]}}, "fermi_level_above_the_conduction_band_bottom_eV": {"300 K": [-0.08, -0.02, 0.07, 0.31], "600 K": [-0.22, -0.1, 0.04, 0.28], "900 K": [-0.39, -0.21, -0.02, 0.23]}, "conductivity_mass_in_electron_masses": {"300 K": [0.38, 0.39, 0.42, 0.7], "600 K": [0.44, 0.44, 0.47, 0.81], "900 K": [0.55, 0.55, 0.59, 0.98]}, "seebeck_mass_in_electron_masses": {"300 K": [0.91, 0.9, 0.85, 1.1], "600 K": [0.87, 0.87, 0.86, 1.0], "900 K": [0.92, 0.92, 0.94, 1.1]}, "highest_power_factor_over_relaxation_time_1e10_W_per_m_K2_s": {"300 K": 8.5, "600 K": 20, "900 K": 31}, "doping_at_that_power_factor_per_cm3": {"300 K": 5e+19, "600 K": 1e+20, "900 K": 3e+20}, "seebeck_coefficient_at_that_power_factor_microvolt_per_K": {"300 K": -156, "600 K": -152, "900 K": -161}, "gap_of_these_bands_eV": 2.92}, "ground_state": {"method": "r²SCAN+rVV10", "program": "dft", "energy_above_hull_meV_per_atom": 0, "magnetic_order": "none"}, "notes_on_the_results": {"notes": ["The bands have a gap of 2.92 eV, against a gap of 2.93 eV without spin–orbit coupling.", "The sums count the calculated bands' states within 1.2 eV of the band edges, with BoltzTraP2's limit on the Fermi function's argument (fd._FD_XMAX) set to 60. For the second set, our script finds the mean squared velocity at each energy in bins of 0.005 meV, on up to eight randomly shifted k-meshes.", "BoltzTraP2 interpolated the bands from 344 k-points that symmetry leaves distinct, and misses further points near the edges by about 2 meV. The crystal's lattice planes lie up to 13.2 Å apart, so each k-point near a band edge was put on a line of 12 across the zone, at right angles to those planes. As a check, the sums were repeated with lines of half as many, and with a Fourier series that is smoother from one line to the next, each time with other random shifts. That changes the given tables of Seebeck coefficients and conductivities by 5% or less, with a coefficient's size taken as at least 86 μV/K and at most 500.", "The values without an axis are for grains of all orientations side by side. In so low a symmetry the axes are the conductivity's principal ones, which are found anew at each doping and temperature. It can conduct under 5% as well along the third as it does at best, so the coefficient there is of little use."]}, "run_times": {"this_property": ["r²SCAN single point (22 atoms, 32 k-points): 13 s on 4 vCPUs (AMD EPYC).", "r²SCAN single point (22 atoms, 108 k-points): 11 s on 16 vCPUs (AMD EPYC).", "r²SCAN single point with band energies, 2 runs (22 atoms, 32 k-points): 10 s (bands at 31 k-points) and 16 s (bands at 82 k-points) on 16 vCPUs (AMD EPYC).", "r²SCAN+SOC single point with band energies, 3 runs (22 atoms, 32 k-points): from 36 s (bands at 22 k-points) to 2.5 min (bands at 122 k-points) on 16 vCPUs (Intel Xeon), summing to 4.1 min.", "r²SCAN+SOC single point with band energies, 2 runs (22 atoms, 32 k-points, bands at 104 k-points): 3.7 to 4.4 min each on 16 vCPUs (Intel Xeon).", "BoltzTraP2, band interpolation and Boltzmann transport, 3 runs (22 atoms, 23 bands): from 20 s to 24 s (both of those: 344 irreducible k-points) on 4 vCPUs (AMD EPYC), summing to 66 s.", "Together these used 3.5 vCPU-hours."]}}